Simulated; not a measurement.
{"formula": "C15H10BF2N3O2", "space_group": "P-1", "property": "refractive index and optical absorption", "method": {"name": "r²SCAN+rVV10 by independent particles, moved to HSE06's gap, without excitons, local fields, phonons or spin–orbit coupling", "program": "dft", "known_error": "In our tests on three crystals of molecules or rare-gas atoms the refractive index was 6 to 9% too high, partly because their relaxed cells are denser than the measured ones."}, "notes": ["Local fields, which are strong in a molecule or a molecular ion, would lower the index most along its bonds, and can halve the birefringence, though they hardly changed a carbonate's.", "The onsets rest on HSE06's gap, which is too narrow in such crystals, and leave out excitons, which lower a real edge and so take back much of that error, or reverse it. In our two tests, that gap lay 0.3 and 0.4 eV above the measured edge of absorption.", "Coordinates of k are in the reciprocal axes of the conventional cell."], "caution": "The crystal's structure or ground state is in some doubt; see the notes after the results.", "structure": {"cell": {"a": 7.862, "b": 7.844, "c": 10.808, "alpha": 87.73, "beta": 83.81, "gamma": 73.02}, "sites": [["C", "2i", 0.0088, 0.0076, 0.2473], ["C", "2i", 0.044, 0.1942, 0.4216], ["C", "2i", 0.0438, 0.5764, 0.1429], ["C", "2i", 0.0634, 0.825, 0.2208], ["C", "2i", 0.1185, 0.0809, 0.3203], ["C", "2i", 0.1522, 0.2621, 0.4867], ["C", "2i", 0.1427, 0.8804, 0.8017], ["C", "2i", 0.1928, 0.5284, 0.2107], ["C", "2i", 0.2058, 0.6838, 0.2606], ["C", "2i", 0.217, 0.6936, 0.7961], ["C", "2i", 0.3029, 0.0362, 0.2857], ["C", "2i", 0.3343, 0.2154, 0.4495], ["C", "2i", 0.3537, 0.6476, 0.8731], ["C", "2i", 0.3619, 0.8066, 0.9239], ["C", "2i", 0.4117, 0.1026, 0.3502], ["H", "2i", 0.0108, 0.5087, 0.9065], ["H", "2i", 0.098, 0.7727, 0.5496], ["H", "2i", 0.0968, 0.3493, 0.5654], ["H", "2i", 0.1749, 0.6046, 0.7413], ["H", "2i", 0.2795, 0.3949, 0.2199], ["H", "2i", 0.3035, 0.6957, 0.3199], ["H", "2i", 0.361, 0.9517, 0.2065], ["H", "2i", 0.4381, 0.5153, 0.8905], ["H", "2i", 0.4523, 0.8258, 0.9873], ["H", "2i", 0.4459, 0.9307, 0.676], ["B", "2i", 0.208, 0.1451, 0.9073], ["O", "2i", 0.3814, 0.4015, 0.5943], ["O", "2i", 0.3879, 0.7696, 0.513], ["N", "2i", 0.0336, 0.247, 0.8516], ["N", "2i", 0.2367, 0.9459, 0.881], ["N", "2i", 0.4502, 0.288, 0.5149], ["F", "2i", 0.1954, 0.1752, 0.0343], ["F", "2i", 0.3505, 0.2013, 0.8489]], "relaxed_in": "r²SCAN+rVV10", "starting_structure": "a measured one from the Crystallography Open Database"}, "values": {"refractive_index_at_long_wavelengths": 2.01, "electronic_permittivity": 4.04, "refractive_index_at_589_nm": 2.63, "refractive_index_at_589_nm_by_polarisation": {"at 40° from c": 1.68, "at 41° from a": 2.25, "at 41° from b": 3.59}, "birefringence_at_long_wavelengths": 0.66, "birefringence_at_589_nm": 1.909, "abbe_number": null, "onset_of_direct_absorption_at_1_per_μm_eV": 2.15, "onset_above_band_gap_eV": 0.0, "onset_of_direct_absorption_at_10_per_μm_eV": 2.24, "direct_absorption_at_589_nm_per_μm": 0, "efficiency_of_an_ideal_solar_cell_0.5_μm_thick_by_direct_absorption_percent": 17.6}, "ground_state": {"method": "r²SCAN+rVV10", "program": "dft", "energy_above_hull_meV_per_atom": 343, "magnetic_order": "none"}, "notes_on_the_results": {"notes": ["Every transition is moved up by 0.52 eV, which makes the least direct gap 2.15 eV, as in HSE06. That is also its band gap.", "The transition across r²SCAN+rVV10's least direct gap, at the zone-boundary point k = (0.5, 0, 0), is weak: its Kane energy 2|p|²/m is 0.59 eV, as a mean over polarisations. That is summed over the 2 transitions within about 0.03 eV of the lowest. The first transition at that point whose mean Kane energy is 1 eV or more lies 1.40 eV higher. But absorption is strong just above that gap, so the transition across the least direct gap doesn't describe the edge.", "Some polarisation reaches 1 per μm at 2.15 eV, and at 3.23 eV all of them do, a spread of 1.07 eV. The first polarisation lies at 38° from b and the last at 39° from c, 90° apart. In between, the strongest absorption falls back to 0.01 per μm, at 2.70 eV.", "Up to 9 eV, the mean ε₂, smoothed by 0.1 eV, has 6 peaks, of which the lowest in energy and the most prominent are 5.3 at 2.4 eV, 2.8 at 3.0 eV, 5.4 at 3.7 eV and 3.5 at 5.9 eV.", "The mean index doesn't rise from 656 nm to 486, where it is 2.32 and 1.31, so it has no Abbe number.", "Sunlight (AM1.5G) offers 11.5 mA/cm² above the band gap of 2.15 eV, of which a film 500 nm thick on a mirror, with no reflection at its front, absorbs 10.4. With only the radiative loss of a perfect absorber with that gap, a film's efficiency would be 17.6%.", "The remaining notes are on the crystal's structure and ground state.", "Its volume ends 7% smaller than in the measured structure from which it began. The calculation leaves out thermal and zero-point expansion.", "In our tests on crystals of molecules, so narrow a gap in r²SCAN+rVV10 was typically 25 to 40% narrower than HSE06's, which may itself be too narrow."]}, "run_times": {"this_property": ["HSE06 single point with band energies (66 atoms, 18 k-points, bands at 6 k-points): 88 s on 32 vCPUs (Intel Xeon).", "r²SCAN+rVV10 single point with independent-particle optics (66 atoms, 32 k-points, 270 bands, k·p interpolation between the k-points): 77 s on 16 vCPUs (Intel Xeon).", "r²SCAN+rVV10 single point with independent-particle optics (66 atoms, 32 k-points, 1 k-point for the optics, 85 empty bands): 58 s on 16 vCPUs (Intel Xeon).", "Together these used 83 vCPU-minutes."]}}